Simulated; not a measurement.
{"property": "XPS core-level shifts at a defect", "host": "4H-SiC", "formula": "SiC", "space_group": "P6_3mc", "defect": "an interstitial Ru", "symbol": "Ru_i(-2)", "charge": -2, "series": ["Core-level shifts of Ru in 4H-SiC", "Core-level shifts of the host's atoms around an interstitial guest in 4H-SiC"], "method": "Every value is calculated by DFT, and not measured, in the plane-wave PAW program VASP 6.6.1. The cell has 160 sites, on a lattice from r²SCAN in our DFT code, with one mean-value k-point, a cutoff of 410 eV and the PAW files C, Ru_pv and Si_GW. The start is the lowest state of this charge in an earlier search of many sites, shapes and spins, in r²SCAN and HSE06. Its relaxation is in the meta-GGA r²SCAN, as a closed shell. That state's bonds, charges and core levels are used to choose at most three atoms, within 5.5 Å of the defect. On that structure, r²SCAN, the screened hybrid HSE06 and the GGA PBEsol give each one's binding energy as the difference of two total energies (ΔSCF), without and with a whole core hole. Its electron leaves the cell, the valence electrons relax, and the atoms and the other core electrons are held. The hole has no spin, and there is no spin–orbit coupling. Such an energy holds a constant of the PAW file, so only its shift is given, from a reference in the same supercell. Our own code aligns each cell with the perfect one by its far atoms' core levels, and takes out the potential of a charged defect's images, as Kumagai and Oba's point charges (Phys. Rev. B 89, 195205) in the crystal's calculated static permittivity. Bader charges are from critic2, with the smooth valence density summed in the whole density's basins, so they can differ from all-electron ones. The warm-ups start from neutral atoms' density, which in a charged cell draws a harmless warning from VASP's mixer (BRMIX).", "definitions": "A positive shift is to a higher binding energy. It's that between two peaks of one sample, with one Fermi level, in the limit of few defects. A defect that moves the Fermi level also moves all the peaks together, which isn't counted. A charged defect's own potential is counted, with no screening by free carriers or by a nearby defect of the other sign. The initial-state part is from the Kohn–Sham core level in the ground state, and the screening part is the rest, which is negative where the electrons screen the hole better than at the reference. The final state is the one that an SCF with a closed shell reached, and there are no satellites, widths or intensities. Few atoms lie beside a dilute defect, so a shift doesn't show that its peak could be seen. A small v is a vacancy.", "lab_check": "This method missed its lab check, whose mark was a mean miss of 25%. On 36 shifts of a host's atom with one or two known bonds changed, r²SCAN's mean miss was 0.63 eV, or 56% of the measured shifts' mean size (59% in HSE06 and 52% in PBEsol). Of the 34 that were measured at 0.3 eV or more, it gave 33 the right sign and 1 almost no shift, but it gave the smaller shift of Si–H in silicon the wrong sign. All are lines of O, C, Si, Ge or As, so no metal's line was checked, and none was measured at a lone defect in a bulk crystal. They are of the same bond at a surface, at an interface or in a film, where its strain, screening and charge differ. Our shift was too large in 13 of the 14 where our defect was charged (mostly O–H), and too small in 15 of the 22 where it was neutral. On 6 shifts between two forms of a guest, mostly in heavily doped or implanted samples, r²SCAN's mean miss was 2.55 eV (89%), with every sign right. Most of that miss is from two shifts in SiO₂ between forms of opposite charge, which it made about 2.5 times too large.", "known_error": "In our tests in r²SCAN, a cell about twice as large moved 35 shifts at 16 charged defects by a mean 0.02 eV (1.5% of their mean size) and at most 0.08, and 12 shifts at 6 neutral ones by a mean 0.04 eV (6%) and at most 0.15, at a deep defect in silicon. A cutoff of 600 eV with harder PAW files for the light elements moved 20 shifts by a mean 0.01 eV (0.7%). Like atoms' core levels in the perfect cells differ by up to 0.04 eV, and mostly by under 0.01, so a shift of under 0.1 eV means little. Searching 47 defects again, with three times the random moves, found a state that was over 0.1 eV lower at 5 of their 154 stable charges (3%), all in oxides.", "notes": ["In our tests on a few gas molecules, the frozen core of this PAW file for Si made Si 2p shifts about 10% larger than all-electron ΔSCF's in PySCF with bonds to F or Cl, and about 20% with bonds to O."], "lines": [{"line": "Ru 3d", "atom": "Ru1", "which": "the defect's own Ru", "neighbours_in_r²SCAN": "4 C at 2.09 to 2.11 Å and 6 Si at 2.26 to 2.28 Å", "Bader_charge_in_r²SCAN_e": -1.21, "against": "the line of Ru_Si(0) in the same crystal", "shift_eV": {"r²SCAN": -2.73, "HSE06": -3.02, "PBEsol": -2.35}, "agreement_between_methods": "The three methods agree on the sign. They span 0.67 eV, or 25% of their mean size.", "parts_in_r²SCAN_eV": {"initial_state": -2.47, "screening": -0.26}, "alignment_and_images_included_in_r²SCAN_eV": -0.55, "reference_sites_in_r²SCAN": [{"neighbours": "4 C at 1.98 to 2.01 Å", "Bader_charge_e": 0.7}]}, {"line": "C 1s", "atom": "C2", "which": "the C whose bonds the defect changes most, or one of several such, which is on or near a site of its own, 2.1 Å from the nearest part of the defect", "neighbours_in_r²SCAN": "4 Si at 1.74 to 2.02 Å and 1 Ru at 2.09 Å", "Bader_charge_in_r²SCAN_e": -2.52, "against": "the line of C on the same kind of site in the perfect crystal", "shift_eV": {"r²SCAN": -1.06, "HSE06": -1.09, "PBEsol": -0.99}, "shift_from_the_mean_line_of_all_its_sites_eV": {"r²SCAN": -1.04, "HSE06": -1.06, "PBEsol": -0.97}, "agreement_between_methods": "The three methods agree on the sign. They span 0.10 eV, or 10% of their mean size.", "parts_in_r²SCAN_eV": {"initial_state": -0.73, "screening": -0.33}, "alignment_and_images_included_in_r²SCAN_eV": -0.5, "reference_sites_in_r²SCAN": [{"share": 0.5, "neighbours": "4 Si at 1.88 to 1.90 Å", "Bader_charge_e": -2.73, "shift_from_the_mean_eV": -0.03}, {"is_this_atom's": true, "share": 0.5, "neighbours": "4 Si at 1.89 Å", "Bader_charge_e": -2.73, "shift_from_the_mean_eV": 0.03}]}, {"line": "Si 2p", "atom": "Si10", "which": "the Si whose bonds the defect changes most, or one of several such, which is on or near a site of its own, 2.3 Å from the nearest part of the defect", "neighbours_in_r²SCAN": "4 C at 1.87 to 2.00 Å and 1 Ru at 2.28 Å", "Bader_charge_in_r²SCAN_e": 2.63, "against": "the line of Si on the same kind of site in the perfect crystal", "shift_eV": {"r²SCAN": -1.11, "HSE06": -1.09, "PBEsol": -1.03}, "shift_from_the_mean_line_of_all_its_sites_eV": {"r²SCAN": -1.09, "HSE06": -1.07, "PBEsol": -1.01}, "agreement_between_methods": "The three methods agree on the sign. They span 0.08 eV, or 7% of their mean size.", "parts_in_r²SCAN_eV": {"initial_state": -0.88, "screening": -0.23}, "alignment_and_images_included_in_r²SCAN_eV": -0.5, "reference_sites_in_r²SCAN": [{"share": 0.5, "neighbours": "4 C at 1.88 to 1.89 Å", "Bader_charge_e": 2.74, "shift_from_the_mean_eV": -0.02}, {"is_this_atom's": true, "share": 0.5, "neighbours": "4 C at 1.89 to 1.90 Å", "Bader_charge_e": 2.73, "shift_from_the_mean_eV": 0.02}]}], "structure_in_r²SCAN": {"shape": "One Ru lies between the sites, with 4 C at 2.09 to 2.11 Å and 6 Si at 2.26 to 2.28 Å.", "largest_force_eV_per_Å": 0.03, "triplet_above_the_closed_shell_at_this_structure_and_k_point_eV": 1.74, "nearest_and_most_shifted_atoms": {"columns": "atom, x, y and z (Å from the defect's middle), Bader charge (e), and initial-state shift (eV; C 1s, Ru 3d and Si 2p) from its own site in the perfect crystal, or for one of the defect's own atoms from its reference", "rows": ["Ru1 0.000 0.000 0.000 -1.21 -2.47", "C2 1.706 0.994 0.693 -2.52 -0.73", "C3 -0.030 -1.978 0.695 -2.53 -0.73", "C4 -1.728 0.968 0.695 -2.54 -0.72", "C5 -0.018 -0.002 -2.113 -2.53 -0.80", "Si6 1.593 -0.928 1.302 +2.60 -0.85", "Si7 -0.008 1.848 1.302 +2.60 -0.86", "Si8 1.590 0.924 -1.323 +2.61 -0.83", "Si9 -0.015 -1.847 -1.323 +2.61 -0.82", "Si10 -1.616 -0.931 1.303 +2.63 -0.88", "Si11 -1.611 0.916 -1.324 +2.62 -0.81", "C12 3.099 -1.796 0.612 -2.76 -0.68", "C13 -0.012 3.586 0.611 -2.76 -0.69", "C14 1.537 -0.898 3.179 -2.75 -0.66", "C15 -0.010 1.785 3.179 -2.75 -0.67", "C16 3.099 -0.003 -1.920 -2.75 -0.65", "Si17 3.128 1.808 1.266 +2.78 -1.07", "Si18 -0.012 -3.620 1.266 +2.78 -1.09", "Si19 -3.143 1.802 1.266 +2.78 -1.09", "Si20 -0.013 -0.002 -3.867 +2.78 -1.02"]}, "references": {"Ru_Si(0)": "One Ru lies on a 4-fold site of Si, with 4 C at 1.98 to 2.01 Å. The site of Si that holds Ru is of kind 2 of 2, which has 4 C at 1.89 to 1.90 Å in the perfect crystal."}, "primitive_cell_Å": ["3.0779 0.0000 0.0000", "-1.5390 2.6655 0.0000", "0.0000 0.0000 10.0772"], "supercell_matrix": [[0, 4, 0], [2, -1, -1], [-5, -2, 0]], "nearest_image_Å": 12.3}, "run_times": ["r²SCAN relaxation in VASP, with core levels and a triplet's single point (161 atoms): 440 s on 16 vCPUs (AMD EPYC).", "r²SCAN relaxation of the perfect cell in VASP, with core levels and Bader charges (160 atoms): 369 s on 16 vCPUs (AMD EPYC).", "r²SCAN relaxation in VASP, with core levels, a triplet's single point and Bader charges (160 atoms): 505 s on 16 vCPUs (AMD EPYC).", "r²SCAN single point in VASP, and its Bader charges in critic2, 3 runs (160 to 161 atoms): 145 to 228 s each on 16 vCPUs (AMD EPYC).", "r²SCAN single points without a core hole and with each, in VASP, from a semilocal warm-up, 4 runs (160 to 161 atoms): 379 to 798 s each on 16 vCPUs (AMD EPYC).", "HSE06 single point without a core hole, in VASP, from a semilocal warm-up, 3 runs (160 to 161 atoms): 622 to 676 s each on 16 vCPUs (AMD EPYC, Intel Xeon).", "HSE06 single point with a core hole, in VASP, from a semilocal warm-up, 8 runs (160 to 161 atoms): 397 to 808 s each on 16 vCPUs (AMD EPYC, Intel Xeon).", "PBEsol single points without a core hole and with each, in VASP, from a semilocal warm-up, 4 runs (160 to 161 atoms): 191 to 356 s each on 16 vCPUs (AMD EPYC).", "PBEsol single point without a core hole, in VASP, from a semilocal warm-up (160 atoms): 72 s on 16 vCPUs (AMD EPYC)."]}